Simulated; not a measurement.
{"formula": "Ba2IrPdGe", "space_group": "P4/nmm", "property": "optical response and colour of a metal", "method": {"name": "r²SCAN", "program": "dft", "known_error": "In our tests on 21 metals, its reflectance near 633 nm missed the measured one by 4 percentage points in the median, but by 19 to 28 in copper, TiN and AuAl₂, and in an earlier test by 38 in VN."}, "notes": ["The spectrum is that of independent particles, without local fields or spin–orbit coupling. The free electrons' damping isn't calculated, but taken as 0.1 eV. The transitions between bands are smeared by 0.1 eV, and their lifetimes, which would smooth peaks and dips, are left out.", "A reflectance is a flat surface's at normal incidence, and the colour is that of its mirror reflection in daylight. They and ε are means over polarisations. The film is free-standing and has that mean ε, and the sunlight is AM1.5G. The sphere is far smaller than the wavelength, and a value for a range is a mean over photon energy. The dip is the lowest clear local minimum from 390 to 750 nm, and its place is only rough.", "The lowest plasmon is taken as the first energy at which ε₁ rises through zero with an ε₂ under 2, or under 5 if that zero is sharp. The strongest peak of energy loss can lie far higher. Over 8 eV ε₁ often grazes zero, so the plasmon can be many eV wide, and another zero could have counted. Its energy hasn't been tested against measurement."], "structure": {"origin_choice": 2, "cell": {"a": 4.336, "c": 15.532}, "sites": [["Ba", "2c", 0.25, 0.25, 0.1757], ["Ba", "2c", 0.25, 0.25, 0.5968], ["Ir", "2a", 0.75, 0.25, 0], ["Pd", "2c", 0.25, 0.25, 0.3827], ["Ge", "2c", 0.25, 0.25, 0.9194]], "relaxed_in": "r²SCAN", "starting_structure": "a calculated one from the Alexandria database"}, "values": {"unscreened_plasma_energy_of_free_electrons_eV": 2.17, "least_unscreened_plasma_energy_over_polarisations_eV": 1.36, "polarisation_of_plasmon_and_onset": "across c", "lowest_plasmon_eV": 9.87, "interband_onset_eV": null, "reflectance_percent": {"450 nm": 34, "550 nm": 40, "633 nm": 42, "650 nm": 42}, "permittivity_at_633_nm": {"ε1": 3.6, "ε2": 13}, "dip_in_reflectance": {"wavelength_nm": 460, "reflectance_percent": 34}, "interband_ε2": {"0.5 eV": 30, "0.75 eV": 20, "1 eV": 12, "1.25 eV": 17, "1.5 eV": 14, "2 eV": 12, "3 eV": 13, "5 eV": 5.5}, "colour_CIELAB": {"L*": 69, "a*": 0, "b*": 5, "C*": 5}, "sunlight_absorbed_by_an_opaque_piece_percent": 57, "daylight_through_a_10_nm_film_percent": 37, "width_of_hyperbolic_range_eV": 0.0, "absorption_of_a_small_sphere_in_water_um2_per_um3": {"400 to 700 nm": 17, "700 to 1350 nm": 7.2}, "mean_interband_ε2_from_800_to_2500_nm": 17}, "ground_state": {"method": "r²SCAN", "program": "dft", "energy_above_hull_meV_per_atom": 49, "magnetic_order": "none"}, "notes_on_the_results": {"notes": ["The free electrons' plasma energy is 2.17 eV (2.5 across c and 1.4 along c). The plasmon is given for light polarised across c, where the crystal conducts best. That polarisation's ε₁ first rises through zero at 0.54 eV, but with an ε₂ of 30 that is too damped to count as a plasmon. The lowest zero that is sharp, or has little loss, is the plasmon at 9.87 eV.", "Up to 8 eV, the mean ε₂ of the transitions between bands has local peaks of 18 at 1.3 eV and 13 at 3.0 eV. For light polarised across c, the ε₂ of the transitions between bands is already over 1 at 0.3 eV, the lowest energy that is looked at, so no onset is given. A clear window, in which it stays under 1 just above the plasmon, is looked for only where the plasmon lies under 5 eV.", "At 633 nm, depending on the polarisation, it reflects 44% across c and 36% along c, a contrast of 8 points.", "The absorption of a small sphere of it in water has no strong, clear peak between 0.5 and 5 eV, but rises to 78 μm² per μm³ by 5 eV. The sphere's plasmon needs ε₁ near −3.5 and a small ε₂.", "From 3.11 eV to 5.75 eV, ε₁ is negative for one polarisation and positive for another, and that is the widest of several such stretches. But to count as hyperbolic it has to be larger in size than ε₂ in both, and no such range is 0.05 eV wide. Within that stretch it comes nearest at 3.88 eV, where ε is −2.8 + 7.8i across c and 3.2 + 5.1i along c."]}, "run_times": {"this_property": ["r²SCAN single point with independent-particle optics (10 atoms, 196 k-points, 98-point k-mesh for the optics, 190 bands, k·p interpolation between the k-points): 71 s on 4 vCPUs (AMD EPYC)."]}}